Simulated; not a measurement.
{"formula": "Tl3PaI2Br6", "space_group": "C2/m", "property": "relaxed structure and formation energy", "method": {"name": "r²SCAN+rVV10", "program": "dft", "known_error": "On compounds of Pa to Cm in our tests, with or without rVV10, it missed over 50 measured formation enthalpies by 0.07 to 0.08 eV per atom and 147 volumes by 2.2% on average. Its competing phases and elements may have used any of our builds. Put on one zero, their energies agreed within 0.13 meV per atom in nine of ten, but about one magnetic run in fifty ended in another state."}, "notes": ["A learned potential took the relaxation's first steps, and DFT finished it. No distortion of lower symmetry was looked for, except any that an order of spins or orbitals brings, so the crystal may be unstable against one.", "The values with spin–orbit coupling rest on a further run, with no atom moved. All the others leave it out. With Pa to Cm we haven't tested the coupling's effect on the formation energy against measurement, and it can differ much between functionals and between programs.", "The hull is built from a list of measured and predicted phases of these elements, in the same method. Most of those were relaxed by a learned potential and then loosely by DFT, which in a few left the potential's cell as it was.", "In our tests the cohesive energies of Th to Cm missed by up to 1 eV per atom.", "Without spin–orbit coupling, which lowers free atoms of Tl, Pb, Bi and Po, the cohesive energy is too high.", "A label such as Tl1 counts that element's sites, in the structure's order.", "Our list of phases has no other structure of this formula, so none was compared.", "Few compounds of Pa have been made, so a missing competing phase is likelier than usual.", "Protactinium has no stable isotope, so this crystal is radioactive.", "Its two gaps alone don't show whether spin–orbit coupling has inverted the bands.", "Where empty 5f levels set the gap, that in r²SCAN+rVV10 can be far narrower than a hybrid functional's, and we haven't tested it against measurement.", "With spin–orbit coupling a gap in r²SCAN+rVV10 is usually too narrow, unless the bands are inverted, so it needn't be nearer the real one than the gap without."], "caution": "Some of these results are doubtful; see the notes after them.", "values": {"formation_energy_eV_per_atom": -1.139, "energy_above_hull_meV_per_atom": 58, "cohesive_energy_eV_per_atom": 3.28, "band_gap_eV": 0.66, "gap_is_direct": true, "least_direct_gap_eV": 0.66, "density_g_per_cm3": 5.49, "volume_Å3_per_atom": 39.74, "magnetic_order": "none", "formation_energy_with_spin_orbit_eV_per_atom": -1.104, "band_gap_with_spin_orbit_eV": 0.39, "least_direct_gap_with_spin_orbit_eV": 0.44, "dimensions_of_bonding": 3, "is_polar": false, "nearest_neighbours_Å": {"Pa–Br": 2.7, "Tl–Br": 3.31, "Tl–I": 3.34}, "neighbours": {"Tl1": "4 Br at 3.31 Å and 2 I at 3.34 Å", "Tl2": "2 I at 3.38 Å and 4 Br (2 at 3.39 and 2 at 3.45 Å)", "Pa": "6 Br (2 at 2.70 and 4 at 2.72 Å) [PaBr₆ octahedron]", "I": "3 Tl (1 at 3.34 and 2 at 3.38 Å)", "Br1": "1 Pa at 2.70 Å and 2 Tl at 3.45 Å", "Br2": "1 Pa at 2.72 Å and 2 Tl at 3.31 and 3.39 Å"}, "lowest_mixture_of_other_formulas": [{"formula": "TlPaBr6", "space_group": "C2/m", "share_of_atoms": 0.667, "formation_energy_eV_per_atom": -1.434, "structure_is_from": "Alexandria"}, {"formula": "TlI", "space_group": "Cmcm", "share_of_atoms": 0.333, "formation_energy_eV_per_atom": -0.724, "structure_is_from": "the Materials Project"}], "energy_above_that_mixture_meV_per_atom": 58}, "structure": {"cell": {"a": 17.011, "b": 9.072, "c": 6.18, "beta": 90.4}, "sites": [["Tl", "2a", 0, 0, 0], ["Tl", "4f", 0.25, 0.25, 0.5], ["Pa", "2d", 0, 0.5, 0.5], ["I", "4i", 0.1913, 0, 0.1271], ["Br", "4i", 0.3716, 0, 0.7554], ["Br", "8j", 0.0722, 0.2877, 0.7395]], "relaxed_in": "r²SCAN+rVV10", "before_relaxation": {"source": "a calculated one from the Alexandria database", "space_group": "C2/m", "cell": {"a": 17.147, "b": 9.528, "c": 6.555, "beta": 90.02}, "sites": [["Tl", "2a", 0, 0, 0], ["Tl", "4f", 0.25, 0.25, 0.5], ["Pa", "2d", 0, 0.5, 0.5], ["I", "4i", 0.1847, 0, 0.1709], ["Br", "4i", 0.3705, 0, 0.7401], ["Br", "8j", 0.068, 0.2968, 0.733]]}}, "notes_on_the_results": {"notes": ["With a gap as narrow as this crystal's, r²SCAN+rVV10 can put the wrong valley lowest, as it does in Ge.", "Through its 2 I and 4 Br, Tl1 shares corners with 8 Tl (Tl–I/Br–Tl 116 to 118°) and 4 Pa. Through its 2 I and 4 Br, Tl2 shares edges with 2 Tl and 2 Pa, and corners with 4 Tl (Tl–I/Br–Tl 116 to 118°). Through its 6 Br, Pa shares edges with 4 Tl, and corners with 4 Tl.", "The formation energy is relative to hcp Tl, tetragonal Pa, solid I₂ and solid Br₂.", "No moments survive from a start with parallel spins.", "The band gap is direct, at the zone-boundary point k = (1, 0, −0.5). The conduction bands are as low at the zone-boundary point k = (0.5, 0.5, −0.5), to within 0.01 eV. Here k is in the reciprocal axes of the conventional cell."]}, "run_times": {"relaxation_and_ground_state": ["The learned potential PET-MAD, first guess at the structure, which DFT may not use (12 atoms): 10 s on 4 vCPUs (AMD EPYC).", "r²SCAN+rVV10 single point, 2 runs (12 atoms, 24 k-points): 9 s and 31 s (spin-polarised) on 4 vCPUs.", "r²SCAN+rVV10 single point (12 atoms, 96 k-points): 10 s on 16 vCPUs (Intel Xeon).", "r²SCAN+rVV10 relaxation, 2 runs (12 atoms): 12 s (90 k-points, 2 steps) and 20 s (36 k-points, 6 steps) on 16 vCPUs (Intel Xeon).", "r²SCAN+rVV10 single point with band energies, 2 runs (12 atoms, 48 k-points): 6 s (bands at 21 k-points) and 21 s (bands at 94 k-points) on 16 vCPUs.", "r²SCAN+rVV10+SOC single point with band energies, 2 runs (12 atoms, 24 k-points): 9 s (bands at 10 k-points) and 20 s (with a search for the band edges over many further k-points) on 16 vCPUs.", "Together these used 29 vCPU-minutes."]}}